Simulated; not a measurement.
{"formula": "KTiVCl6", "space_group": "C2/c", "property": "effective masses", "method": {"name": "r²SCAN+U+rVV10 without spin–orbit coupling or phonons, as the bare bands' conductivity masses, averaged over each edge's carriers at 300 K", "program": "The DFT code and BoltzTraP2 26.3.1"}, "notes": ["A carrier's mass is the harmonic mean over directions.", "The distance to the next band is the least at one k-point, among the states within 0.1 eV of the edge.", "The moments are held in their order, which a real crystal may have lost at 300 K. Another order, even of nearly the same energy, can halve or double a heavy mass.", "Values are capped at 50 mₑ. A heavier mass is only rough, and the interpolation's noise can make it far too light.", "These masses can depend strongly on the U, and with the same U two codes differed by a quarter in one of our tests. Real carriers in such a crystal may hop as small polarons, which are left out.", "The remaining notes are on the crystal's structure and ground state.", "The crystal's structure is within 0.1 Å of space group P-31c.", "In our tests on five chlorides and bromides, the gap in r²SCAN with a U was up to 1.5 eV too narrow.", "r²SCAN+U+rVV10 can choose the wrong magnetic order, or give one to a crystal that really has none.", "With a U, an order of the d orbitals can distort a crystal far more than it really does."], "caution": "Some of these results are doubtful; see the notes after them.", "structure": {"cell": {"a": 6.388, "b": 11.07, "c": 13.529, "beta": 90.05}, "sites": [["K", "4a", 0, 0, 0], ["Ti", "4e", 0, 0.3337, 0.25], ["V", "4e", 0, 0.6687, 0.25], ["Cl", "8f", 0.1333, 0.4982, 0.3527], ["Cl", "8f", 0.1778, 0.1856, 0.3526], ["Cl", "8f", 0.1872, 0.1823, 0.8544]], "relaxed_in": "r²SCAN+U+rVV10 (U = 1.4 eV on Ti and 1 eV on V)", "starting_structure": "a calculated one from the Alexandria database"}, "values": {"electron_mass_mₑ": "over 50", "electron_masses_by_direction_mₑ": {"at 10° from the normal to the bc plane": 20, "at 10° from c": "over 50", "along b": "over 50"}, "electron_density_of_states_mass_mₑ": 16, "effective_density_of_conduction_states_at_300_K_per_cm3": 1.7e+21, "distance_to_the_next_conduction_band_of_its_spin_eV": 0.0, "hole_mass_mₑ": "over 50", "hole_masses_by_direction_mₑ": {"along a": 32, "along c": "over 50", "along b": "over 50"}, "hole_density_of_states_mass_mₑ": 25, "effective_density_of_valence_states_at_300_K_per_cm3": 3e+21, "distance_to_the_next_valence_band_of_its_spin_eV": 0.0}, "ground_state": {"method": "r²SCAN+U+rVV10", "program": "dft", "energy_above_hull_meV_per_atom": 10, "magnetic_order": "antiferromagnetic"}, "notes_on_the_results": {"notes": ["Electrons: 20.2 mₑ at 10° from the normal to the bc plane, 140 at 10° from c and 380 along b, with a harmonic mean of 51. Their density-of-states mass, with all bands and valleys, is 16.4 mₑ. At the edge's own wavevector, the next band of its spin lies 0.02 eV higher. Among the states within 0.1 eV of the edge, that vertical distance falls to zero.", "Holes: 31.7 mₑ along a, 340 along c and 500 along b, with a harmonic mean of 82. Their density-of-states mass, with all bands and valleys, is 24.5 mₑ. At the edge's own wavevector, the next band of its spin lies 0.01 eV lower. Among the states within 0.1 eV of the edge, that vertical distance falls to zero.", "The gap of these bands, 1.29 eV, is well under HSE06's, 2.31, but HSE06 can overstate the gaps of such compounds, so either may be the nearer.", "The magnetic cell is twice as large as the crystal's primitive cell. That folds the bands, so the next band can be the same one, brought from another wavevector.", "The interpolation failed our checks on a uniform k-mesh of 60 points, so these masses are from one of 168, with any finer points near the band edges.", "The remaining notes are on the crystal's structure and ground state.", "The crystal's relaxation began in space group P-31c with 18 atoms in the primitive cell, and didn't keep that symmetry."], "on_the_method": {"known_error": "We have no test on magnets or on bands as narrow as its electrons' and holes', whose masses depend strongly on the functional and the U, and whose real carriers often hop as small polarons."}}, "run_times": {"this_property": ["r²SCAN+U+rVV10 single point with band energies, 9 runs (36 atoms, 48 k-points, spin-polarised): from 61 s (bands at 22 k-points) to 8.1 min (bands at 320 k-points) on 16 vCPUs (Intel Xeon), summing to 43 min.", "BoltzTraP2, band interpolation and Boltzmann transport, 2 runs (36 atoms, 20 bands): 3 s (54 irreducible k-points) and 4 s (196 irreducible k-points) on 4 vCPUs (AMD EPYC).", "Together these used 11 vCPU-hours."]}}